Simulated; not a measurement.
{"title": "Selective deposition: InMe₃ [trimethylindium] on a layer of the inhibitor aniline on bare Mo(110)", "layer": {"each_molecule_binds_by": "aniline → C₆H₆N* + ½ H₂", "molecules_in_the_full_cell": 4, "molecules_per_nm2": 2.6, "note": "The layer is taken as given here, whether or not it would form and last at a process's temperature."}, "notation": "A star marks what is bound to the surface, and an inhibitor's group is written as its formula in square brackets.", "series": [{"series": "Selective deposition: InMe₃ [trimethylindium] on a layer of aniline on each surface", "what_changes": "the surface"}, {"series": "Selective deposition: each precursor on a layer of aniline on bare Mo(110)", "what_changes": "the precursor"}, {"series": "Selective deposition: InMe₃ [trimethylindium] on a layer of each inhibitor on bare Mo(110)", "what_changes": "the inhibitor"}], "method": {"slab": "The slab was cut from the bulk crystal, with 4 atomic layers. The lowest 2 are held at the bulk's places. Its pattern was then repeated in a wider cell. Learned potentials proposed the layer's packing. For this record DFT relaxed all but the 44 held atoms of the slab's 140 (Mo₈₈C₂₄H₂₄N₄), in a periodic cell of 12.96 by 13.34 Å at 117° (1.54 nm²) that is 25 Å high. Those atoms and that height are the full layer's.", "dft": "Plane-wave PAW DFT, with a cutoff of 510 eV (around which the plane waves fade out), a 2×2 mesh of k-points shifted from Γ by 0.5 and 0.5 of a step, Gaussian smearing of 0.2 eV and a dipole correction. Each gas is one molecule in a box, at the same cutoff. Structures were converged on r²SCAN+rVV10's own forces, to 0.05 eV/Å, or at worst 0.1, unless a doubt says otherwise, by our optimiser, in which a learned potential only chooses the next point. Each energy is then a single point with a search for lower electronic states, magnetic ones included. The values in optB88-vdW and rev-vdW-DF2 are such single points on r²SCAN+rVV10's structures, and not those methods' own minima or saddles.", "search": "The structures were proposed by the potential PET-MAD (PET-MAD-S 1.6, learned from r²SCAN without spin), with D3(BJ) added. For binding, the whole precursor was dropped on the layer from up to 32 starts, and the lowest were briefly annealed with the layer. A reaction's own start counts as bound too, unless the potential's way in to it has a hump that would hinder it. A lower start behind such a hump is noted, or listed as a reaction if it binds by over 1.8 eV. Each search's energies count from the lowest, in DFT, of a few forms of the layer alone, among them any lower one that it had itself made. These reactions were searched, unless a note says otherwise: the sort that is fastest on the clean face and up to two others, at the roomiest places that the layer leaves, and the likeliest of a few sorts of attack on the inhibitor. For each, the precursor was lowered into the layer from up to 32 starts, held with its bonds half made, and annealed. The lowest structures were climbed to saddles, or scanned along those bonds. Where the top was low, the precursor was also drawn back out by stages, to look for a higher point on its way in. DFT then converged the best path's top and its products, but didn't follow the path between them. A saddle has a negative curvature in DFT along the reacting bonds, and may have soft unstable motions besides. Where none was reached, the top is a structure that springs held, without the springs' energy, which can lie above or below the true saddle. Where the way in has a top too, the values are for the one whose free energy at 500 K is estimated to be higher, and each rate takes whichever is higher by its own method and temperature. A second learned potential also annealed some of the best structures, and its structure is used where DFT found that clearly lower. A lower pose or path, or another reaction altogether, may exist.", "states": "All of these are r²SCAN+rVV10's, unless a key names another method. An atom's number is its place in the cell, and a bonded neighbour is any atom within about 1.3 times the sum of the covalent radii, which at a saddle can be a mere contact. Energies count from the surface before the step, with any arriving gas far away. The dipole is the whole cell's, and is positive where its positive end is on top. The room above a site is the mean distance to the inhibitors' nearest heavy atom from points 1.5, 3 and 4.5 Å above it, each counted up to 6 Å. Positions are those of the precursor and the atoms that hold it, with the vacuum along +z.", "rates": "Rates are by transition-state theory, from each named method's energies on r²SCAN+rVV10's structures, with a value for each temperature. The spread is the range of the methods' logarithms. rev-vdW-DF2 and optB88-vdW are close kin, so their agreement shows little. Gases are ideal, with their translation, rigid rotation, symmetry number and spin. Estimated vibrations come from a rule of ours, which turns a gas's rigid motions into soft vibrations and is fitted to calculated ones, so their prefactors are only typical ones. On 919 calculated states, most of them outside that fit, it misses the free energy's thermal part by 12% on average (about 13-fold in a rate at 280 °C), and by far more with bulky ligands, so it's shifted to match a like calculated state where there is one. For a bulky precursor that is bonded or reacting on an insulator's layer, that shift instead comes from fits of ours to how tightly its structure is held, made on about 4,000 calculated states. With each face left out in turn, they miss those states' thermal part by 5% on average (about threefold in a rate at 250 °C). They're less sure in the most crowded states, and at a top that is no saddle. On a conductor's layer the same fits are used, and are less sure, since they were made on insulators. They're corrected there by half of their mean miss on the clean face, for that precursor or else for others. Every site is taken to cover 0.2 nm², to match the calculated one, to ignore its neighbours and to trap each molecule that strikes it while it's empty. Desorption follows from that by detailed balance. “At once” marks a constant over kT/h, about 10¹³ s⁻¹, where this theory fails and no spread is given. A reaction's rate is how fast an unreacted site is converted for good, if that were its only reaction. A product can fall back until its by-product leaves, or until a further step uses it up, which is assumed to take a second. Only the time that a site spends unreacted is counted, so a rate can exceed that step's. A reaction with no barrier, whose product lies below the bound molecule, is taken straight from the gas, with no wait as that molecule, so its rate is an upper limit. The rate includes the wait for a molecule, so it can't exceed the collisions, and methods that all reach that limit may still differ on the barrier. Tunnelling, other conformers and a weakly bound molecule's free gliding are left out, so the spread isn't the whole error. These are single steps on an ideal face, and not rates of growth."}, "known_errors": ["This method's transition states missed our check against measurements: r²SCAN+rVV10 put 18 of 19, mostly of small molecules on silicon and metals, lower against the gas than experiments do, and was off by 0.38 eV on average (76% of their mean size, or 3.7 decades in a rate at 250 °C), and rev-vdW-DF2 by 0.30 eV (59%). A second check judged r²SCAN+rVV10's mean errors by pass marks that we fixed beforehand. Its measurements are mostly of small molecules, and its desorptions mostly of weakly bound ones, near 200 K. The 55 free-energy barriers to desorption from metals were 22% off, mostly too high, which passes, but is no better than guessing one value for all (rev-vdW-DF2 was 30% off, mostly too low, and misses). Without Au and Ag r²SCAN+rVV10's error is 32%, which would miss. The 31 on bare oxides and graphite were 18% off, which passes (rev-vdW-DF2 was 29% off, and misses). The 20 prefactors of desorption were 1.5 decades off, mostly too high, which only just passes, but is no better than guessing one value for all. The 16 free-energy barriers to a first reaction on metals were 26% off, mostly too low, which misses (rev-vdW-DF2 was 26% off, mostly too low, and misses). The 14 free-energy barriers to a layer's decomposition on metals were 51% off, mostly too high, which misses, and is no better than guessing one value for all (rev-vdW-DF2 was 50% off, and misses). The worst was four times too high, in a perfect layer that left its fragments no free site, and 3 more layers gave no value. The 10 chances that a precursor reacts at a collision were 4.2 decades off, too high in 8, which misses, and is no better than guessing one value for all (rev-vdW-DF2 was 4.0 decades off, too high in 8, and misses). About half of those references are our estimates from the dose that saturates a face, whereas the calculation is for its best site. The 12 chances that H₂ or CH₄ reacts at a collision with a metal were 1.6 decades off, too high in 12, which passes (rev-vdW-DF2 was 1.0 decades off, too high in 10, and passes). The 43 full layers' densities were 27% off, which misses. On metals the outcome was right for 42 of 43 molecules that react on heating, and 18 of 27 that leave whole, which misses. Another 5 of its slowest cases hadn't ended. No rate was checked for a precursor of Mo, Ru or Hf, on a native oxide, or for any precursor on a layer.", "The layer is one packing in a small periodic cell, on an ideal slab, and a missing molecule repeats in every cell. A real layer has a range of gaps, and boundaries and dirt, and can spread aside to make room. A co-reactant can also change it, as by hydrolysing a silane's remaining ligands. So these numbers don't say whether a real film grows. No barrier in a layer has been checked against a measurement.", "Forty cases on layers were searched again, from another seed and with twice the effort. In r²SCAN+rVV10, 76 bound states moved by 0.06 eV on average (5% of the binding), and three were lower by 0.2 to 0.9 eV. 126 reactions' tops moved by 0.15 eV (13% of their mean distance from the gas's level): 12 were lower by 0.2 to 1.3 eV, and 14 higher by 0.2 to 1.0. So the fastest rate at 250 °C moved over a hundredfold on 17 of 75 faces. Both searches share their potentials and their rules for sites, and can miss the same path.", "Outside the rates, energies are electronic ones, extrapolated to no smearing, with no zero-point, thermal or entropy terms and no spin–orbit coupling. They hold for this slab and coverage, and the slab's size wasn't varied for this case.", "These are calculated steps on ideal slabs, and no forecast of whether or where a film grows, even where the methods agree. A rule that we built on such steps called 22 of 50 published cases of selective deposition rightly (44%), where always saying “no selectivity” gets 25."], "on_the_full_layer": {"the_layer_alone": {"room_above_the_roomiest_site_Å": 2.8, "work_function_eV": 3.11, "dipole_e_Å": 1.47}, "binding": {"value": {"quantity": "adsorption energy of the whole precursor, which is negative where it binds", "eV": {"r²SCAN+rVV10": -0.81, "optB88-vdW": -0.83, "rev-vdW-DF2": -0.66}, "agreement": "The slab's 3 methods with dispersion agree on the sign, and span 0.17 eV, or 21% of r²SCAN+rVV10's value."}, "held_by": "no bond or hydrogen bond, going by distances", "shortest_distances_Å": {"its In to an inhibitor's C": 2.78}, "height_of_its_In_above_the_undisturbed_layer's_highest_heavy_atom_Å": 2.6, "bader_charge_of_the_bound_molecule_e": -0.05, "notes": ["optB88-vdW's values are less sure, since the program warned of the bound precursor (density in vacuum).", "rev-vdW-DF2's values are less sure, since the program warned of the bound precursor (density in vacuum)."]}, "reactions": [{"sort": "scission of its In–Me bond", "equation": "InMe₃ → InMe₂* + Me*", "outcome": "DFT converged a saddle. On the way in between the inhibitors, the potential found no hump that lay above both its own top of the reaction and a level 1.1 eV under the gas.", "doubts": ["Some of these results are doubtful; see the notes after them."], "values": [{"quantity": "energy of the saddle, from the layer and the gas apart", "eV": {"r²SCAN+rVV10": 1.06, "optB88-vdW": 1.16, "rev-vdW-DF2": 1.25}, "agreement": "The slab's 3 methods with dispersion agree on the sign, and span 0.19 eV, or 18% of r²SCAN+rVV10's value."}, {"quantity": "barrier, from the bound precursor to the saddle", "eV": {"r²SCAN+rVV10": 1.87, "optB88-vdW": 1.99, "rev-vdW-DF2": 1.92}, "agreement": "The slab's 3 methods with dispersion span 0.12 eV, or 6% of r²SCAN+rVV10's value."}, {"quantity": "reaction energy with all the products on the surface, from the layer and the gas apart", "eV": {"r²SCAN+rVV10": 1.05, "optB88-vdW": 1.12, "rev-vdW-DF2": 1.23}, "agreement": "The slab's 3 methods with dispersion agree on the sign, and span 0.18 eV, or 17% of r²SCAN+rVV10's value."}], "states": [{"state": "the reaction's top", "energy_eV": 1.06, "lengths_Å": {"In141–C146": 2.63, "In141–Mo67": 4.28, "C146–Mo87": 2.38}, "height_of_its_In_above_the_undisturbed_layer's_highest_heavy_atom_Å": 1.9, "bonded_neighbours_Å": {"Mo67": "N102 2.36, 10 Mo at 2.64 to 3.21", "Mo87": "C146 2.38, 10 Mo at 2.61 to 3.24", "In141": "C150 2.16, C142 2.17, C146 2.63, N102 2.30", "C146": "H148 1.07, H147 1.08, H149 1.10, Mo87 2.38, In141 2.63"}, "bader_charges_e": {"Mo67": 0.26, "Mo87": 0.25, "In141": 1.28, "C146": -0.43}, "work_function_eV": 3.14, "dipole_e_Å": 1.44}, {"state": "the products on the surface", "energy_eV": 1.05, "lengths_Å": {"In141–C146": 2.92, "In141–Mo67": 4.3, "C146–Mo87": 2.28}, "height_of_its_In_above_the_undisturbed_layer's_highest_heavy_atom_Å": 2.0, "bonded_neighbours_Å": {"Mo67": "N102 2.38, 10 Mo at 2.64 to 3.21", "Mo87": "C146 2.28, 10 Mo at 2.61 to 3.24", "In141": "C150 2.16, C142 2.16, H149 2.19, N102 2.26", "C146": "H148 1.08, H147 1.08, H149 1.10, Mo87 2.28"}, "bader_charges_e": {"Mo67": 0.26, "Mo87": 0.29, "In141": 1.29, "C146": -0.34}, "work_function_eV": 2.99, "dipole_e_Å": 1.57}], "notes_on_the_results": {"doubts": ["Its saddle wasn't followed down to the reactants and the products."]}}, {"sort": "an attack at the inhibitor's own N–H", "equation": "[C₆H₅N]H* + InMe₃ → [C₆H₅N]InMe₂* + CH₄", "outcome": "DFT converged a saddle, which in the learned potential leads from the whole precursor to the products. On the way in between the inhibitors, the potential found no hump that lay above both its own top of the reaction and a level 1.1 eV under the gas.", "values": [{"quantity": "energy of the saddle, from the layer and the gas apart", "eV": {"r²SCAN+rVV10": 0.61, "optB88-vdW": 0.67, "rev-vdW-DF2": 0.79}, "agreement": "The slab's 3 methods with dispersion agree on the sign, and span 0.18 eV, or 30% of r²SCAN+rVV10's value."}, {"quantity": "barrier, from the bound precursor to the saddle", "eV": {"r²SCAN+rVV10": 1.42, "optB88-vdW": 1.5, "rev-vdW-DF2": 1.45}, "agreement": "The slab's 3 methods with dispersion span 0.08 eV, or 6% of r²SCAN+rVV10's value."}, {"quantity": "reaction energy with all the products on the surface, from the layer and the gas apart", "eV": {"r²SCAN+rVV10": -1.0, "optB88-vdW": -1.02, "rev-vdW-DF2": -0.84}, "agreement": "The slab's 3 methods with dispersion agree on the sign, and span 0.18 eV, or 18% of r²SCAN+rVV10's value."}, {"quantity": "reaction energy with its last product in the gas, from the layer and the gas apart", "eV": {"r²SCAN+rVV10": -0.81, "optB88-vdW": -0.8, "rev-vdW-DF2": -0.68}, "agreement": "The slab's 3 methods with dispersion agree on the sign, and span 0.13 eV, or 16% of r²SCAN+rVV10's value."}], "states": [{"state": "the reaction's top", "energy_eV": 0.61, "lengths_Å": {"H96–C142": 1.46, "In141–N89": 2.33, "N89–H96": 1.35, "In141–C142": 2.45}, "height_of_its_In_above_the_undisturbed_layer's_highest_heavy_atom_Å": 2.1, "bonded_neighbours_Å": {"N89": "H96 1.35, C90 1.41, Mo72 2.14, In141 2.33", "H96": "N89 1.35, In141 2.08", "In141": "H96 2.08, C150 2.16, C146 2.16, C142 2.45, N89 2.33", "C142": "H143 1.09, H144 1.09, H145 1.10, In141 2.45"}, "bader_charges_e": {"N89": -1.28, "H96": 0.34, "In141": 1.33, "C142": -0.39}, "work_function_eV": 3.2, "dipole_e_Å": 1.39}, {"state": "the products on the surface", "energy_eV": -1.0, "lengths_Å": {"H96–C142": 1.09, "In141–N89": 2.15, "N89–H96": 6.22, "In141–C142": 5.71}, "height_of_its_In_above_the_undisturbed_layer's_highest_heavy_atom_Å": 1.6, "bonded_neighbours_Å": {"N89": "C90 1.43, Mo72 2.11, Mo68 2.41, In141 2.15", "H96": "C142 1.09", "In141": "N89 2.15, C150 2.17, C146 2.17", "C142": "H143 1.09, H145 1.09, H144 1.09, H96 1.09"}, "bader_charges_e": {"N89": -1.31, "H96": -0.01, "In141": 1.32, "C142": 0.0}, "work_function_eV": 3.0, "dipole_e_Å": 1.56}, {"state": "the surface without what leaves", "energy_eV": -0.81, "lengths_Å": {"In141–N89": 2.15}, "height_of_its_In_above_the_undisturbed_layer's_highest_heavy_atom_Å": 1.6, "bonded_neighbours_Å": {"N89": "C90 1.43, Mo72 2.11, Mo68 2.41, In141 2.15", "In141": "N89 2.15, C146 2.17, C150 2.17"}, "bader_charges_e": {"N89": -1.31, "In141": 1.32}, "work_function_eV": 3.03, "dipole_e_Å": 1.53}], "positions_Å": {"the reaction's top": "Mo72 1.66 10.76 12.83; N89 2.06 10.42 14.90; C90 2.43 9.06 14.72; H96 1.13 10.52 15.86; In141 2.79 10.86 17.06; C142 0.35 10.64 17.10; H143 0.03 9.63 17.34; H144 -0.49 11.17 16.65; H145 0.53 11.16 18.05; C146 3.26 12.82 17.84; H147 2.41 13.50 17.71; H148 4.14 13.25 17.37; H149 3.46 12.70 18.91; C150 3.35 8.96 17.93; H151 3.02 8.95 18.97; H152 2.88 8.15 17.39; H153 4.43 8.82 17.91"}}], "rates": {"celsius": [150, 250, 350], "gas_pressure_Pa": 10, "log10_collisions_with_a_site_per_second": [4.3, 4.3, 4.2], "the_whole_molecule": {"vibrations": "estimated", "entropy_of_adsorption_J_per_mol_K_at_250_C_and_1_bar": -159, "desorption": {"log10_prefactor_per_second_at_250_C": 16.3, "arrhenius_activation_energy_eV_at_250_C": {"r²SCAN+rVV10": 0.7, "rev-vdW-DF2": 0.55, "optB88-vdW": 0.72}, "log10_rate_constant_per_second": {"r²SCAN+rVV10": [8.0, 9.6, 10.7], "rev-vdW-DF2": [9.7, 11.0, 11.9], "optB88-vdW": [7.7, 9.4, 10.5], "spread": [2.0, 1.6, 1.4]}}, "log10_share_of_sites_taken_if_it_did_not_react": {"r²SCAN+rVV10": [-3.7, -5.3, -6.4], "rev-vdW-DF2": [-5.4, -6.8, -7.6], "optB88-vdW": [-3.4, -5.1, -6.3], "spread": [2.0, 1.7, 1.3]}}, "reactions": [{"equation": "InMe₃ → InMe₂* + Me*", "note": "By r²SCAN+rVV10 at 150 °C its product mostly falls back, so its rate rests on the assumed further step, and would be higher if that is quicker.", "vibrations": "estimated", "over_its_transition_state_from_the_bound_molecule": {"log10_prefactor_per_second_at_250_C": 9.7, "log10_rate_constant_per_second": {"r²SCAN+rVV10": [-11.6, -7.5, -4.8], "rev-vdW-DF2": [-12.1, -8.0, -5.1], "optB88-vdW": [-13.0, -8.7, -5.7], "spread": [1.4, 1.2, 0.9]}}, "log10_rate_per_site_per_second_if_it_were_the_only_reaction": {"r²SCAN+rVV10": [-28.1, -25.7, -24.0], "rev-vdW-DF2": [-30.2, -27.4, -25.5], "optB88-vdW": [-29.0, -26.4, -24.6], "spread": [2.1, 1.7, 1.5]}}, {"equation": "[C₆H₅N]H* + InMe₃ → [C₆H₅N]InMe₂* + CH₄, where the inhibitor's group is in square brackets", "vibrations": "estimated", "over_its_transition_state_from_the_bound_molecule": {"log10_prefactor_per_second_at_250_C": 10.6, "arrhenius_activation_energy_eV_at_250_C": {"r²SCAN+rVV10": 1.22, "rev-vdW-DF2": 1.25, "optB88-vdW": 1.29}, "log10_rate_constant_per_second": {"r²SCAN+rVV10": [-3.9, -1.1, 0.8], "rev-vdW-DF2": [-4.3, -1.4, 0.5], "optB88-vdW": [-4.8, -1.9, 0.1], "spread": [0.9, 0.8, 0.7]}}, "log10_reverse_rate_constant_per_second": {"r²SCAN+rVV10": [-5.4, -2.0, 0.3], "rev-vdW-DF2": [-5.6, -2.2, 0.2], "optB88-vdW": [-6.3, -2.7, -0.3], "spread": [0.9, 0.7, 0.6]}, "desorption_of_its_by_product": "at once", "log10_chance_that_a_colliding_molecule_reacts_before_it_leaves": {"r²SCAN+rVV10": [-11.9, -10.7, -9.9], "rev-vdW-DF2": [-14.0, -12.4, -11.3], "optB88-vdW": [-12.5, -11.3, -10.4], "spread": [2.1, 1.7, 1.4]}, "log10_rate_per_site_per_second_if_it_were_the_only_reaction": {"r²SCAN+rVV10": [-7.6, -6.5, -5.7], "rev-vdW-DF2": [-9.7, -8.2, -7.1], "optB88-vdW": [-8.2, -7.0, -6.1], "spread": [2.1, 1.7, 1.4]}}]}}, "on_the_layer_with_one_molecule_missing": {"the_layer_alone": {"room_above_the_roomiest_site_Å": 3.7, "work_function_eV": 3.27, "dipole_e_Å": 1.34}, "binding": {"value": {"quantity": "adsorption energy of the whole precursor, which is negative where it binds", "eV": {"r²SCAN+rVV10": -2.16, "optB88-vdW": -1.95, "rev-vdW-DF2": -1.87}, "agreement": "The slab's 3 methods with dispersion agree on the sign, and span 0.29 eV, or 13% of r²SCAN+rVV10's value."}, "held_by": "bonding of its In to the face's Mo and bonding of its C to the face's Mo", "shortest_distances_Å": {"its C to the face's Mo": 2.3, "its In to the face's Mo": 2.93}, "height_of_its_In_above_the_undisturbed_layer's_highest_heavy_atom_Å": 0.1, "bader_charge_of_the_bound_molecule_e": -0.62}, "reactions": [{"sort": "scission of its In–Me bond", "equation": "InMe₃ → InMe₂* + Me*, where the product has changes beyond this equation (1 more CH₃ parted from the In)", "outcome": "No barrier to the change of bonds was calculated, since in the learned potential this path's top lay over 0.4 eV under the gas, and the precursor didn't stay whole at its start.", "doubts": ["Some of these results are doubtful; see the notes after them."], "values": [{"quantity": "reaction energy with all the products on the surface, from the layer and the gas apart", "eV": {"r²SCAN+rVV10": -3.51, "optB88-vdW": -3.11, "rev-vdW-DF2": -3.17}, "agreement": "The slab's 3 methods with dispersion agree on the sign, and span 0.40 eV, or 11% of r²SCAN+rVV10's value."}], "states": [{"state": "the products on the surface", "energy_eV": -3.51, "lengths_Å": {"In128–C133": 4.04, "In128–Mo78": 4.15, "C133–Mo78": 2.39}, "height_of_its_In_above_the_undisturbed_layer's_highest_heavy_atom_Å": -0.1, "bonded_neighbours_Å": {"Mo78": "H136 2.10, C133 2.39, 10 Mo at 2.60 to 3.16", "In128": "C137 2.18, Mo77 2.64, Mo81 2.98, Mo76 3.13, Mo82 3.17", "C133": "H135 1.09, H134 1.09, H136 1.12, Mo83 2.33, Mo78 2.39"}, "bader_charges_e": {"Mo78": 0.19, "In128": 0.29, "C133": -0.43}, "work_function_eV": 3.36, "dipole_e_Å": 1.25}], "positions_Å": {"the products on the surface": "Mo76 -0.76 12.96 12.72; Mo77 -1.13 10.24 12.54; Mo78 -1.58 7.61 12.63; Mo81 -3.46 12.42 12.60; Mo82 -3.86 9.73 12.64; Mo83 -4.16 6.95 12.94; Mo87 -6.45 9.12 12.60; In128 -2.06 11.08 14.87; C129 -5.10 8.94 14.47; H130 -6.17 9.18 14.72; H131 -4.51 9.71 14.99; H132 -4.89 8.01 14.99; C133 -2.65 7.08 14.71; H134 -2.77 6.12 15.22; H135 -2.99 7.87 15.38; H136 -1.54 7.24 14.70; C137 -2.63 11.48 16.94; H138 -3.67 11.79 17.00; H139 -2.50 10.57 17.53; H140 -1.99 12.26 17.35"}, "notes_on_the_results": {"doubts": ["Bonds that the equation doesn't show have changed in the products on the surface (In128–C129 parted), and its energy includes that."]}}, {"sort": "the reaction of a pose as DFT relaxed it", "equation": "InMe₃ → its products* (In–C parted)", "outcome": "A pose that the learned potential had reached from the gas, with springs keeping the precursor whole, reacted as DFT relaxed it. No barrier before that pose was searched for.", "values": [{"quantity": "reaction energy with all the products on the surface, from the layer and the gas apart", "eV": {"r²SCAN+rVV10": -3.51, "optB88-vdW": -3.11, "rev-vdW-DF2": -3.17}, "agreement": "The slab's 3 methods with dispersion agree on the sign, and span 0.40 eV, or 11% of r²SCAN+rVV10's value."}], "states": [{"state": "the products on the surface", "energy_eV": -3.51, "height_of_its_In_above_the_undisturbed_layer's_highest_heavy_atom_Å": -0.1, "bonded_neighbours_Å": {"In128": "C133 2.18, Mo77 2.64, Mo81 2.99, Mo76 3.14, Mo82 3.17"}, "bader_charges_e": {"In128": 0.29}, "work_function_eV": 3.36, "dipole_e_Å": 1.25}]}], "not_searched": ["No further reaction was searched, since in the learned potential the precursor reacts freely with the face itself."], "rates": {"celsius": [150, 250, 350], "gas_pressure_Pa": 10, "log10_collisions_with_a_site_per_second": [4.3, 4.3, 4.2], "the_whole_molecule": {"vibrations": "estimated", "entropy_of_adsorption_J_per_mol_K_at_250_C_and_1_bar": -210, "desorption": {"log10_prefactor_per_second_at_250_C": 19.0, "arrhenius_activation_energy_eV_at_250_C": {"r²SCAN+rVV10": 2.12, "rev-vdW-DF2": 1.83, "optB88-vdW": 1.92}, "log10_rate_constant_per_second": {"r²SCAN+rVV10": [-6.3, -1.4, 1.8], "rev-vdW-DF2": [-2.8, 1.4, 4.2], "optB88-vdW": [-3.9, 0.5, 3.5], "spread": [3.5, 2.8, 2.4]}}, "log10_share_of_sites_taken_if_it_did_not_react": {"r²SCAN+rVV10": [0.0, 0.0, 0.0], "rev-vdW-DF2": [0.0, 0.0, -0.3], "optB88-vdW": [0.0, 0.0, -0.1], "spread": [0.0, 0.0, 0.3]}}, "reactions": [{"equation": "InMe₃ → InMe₂* + Me*, where the product has changes beyond this equation (1 more CH₃ parted from the In)", "note": "No barrier was found on the path to its product, so its rate is an upper limit.", "vibrations": "estimated", "log10_chance_that_a_colliding_molecule_reacts_before_it_leaves": {"r²SCAN+rVV10": [0.0, 0.0, 0.0], "rev-vdW-DF2": [0.0, 0.0, 0.0], "optB88-vdW": [0.0, 0.0, 0.0], "spread": [0.0, 0.0, 0.0]}, "log10_rate_per_site_per_second_if_it_were_the_only_reaction": {"r²SCAN+rVV10": [4.3, 4.3, 4.2], "rev-vdW-DF2": [4.3, 4.3, 4.2], "optB88-vdW": [4.3, 4.3, 4.2], "spread": [0.0, 0.0, 0.0]}}, {"equation": "InMe₃ → its products* (In–C parted)", "note": "No barrier was found on the path to its product, so its rate is an upper limit.", "vibrations": "estimated", "log10_rate_per_site_per_second_if_it_were_the_only_reaction": {"r²SCAN+rVV10": [4.3, 4.3, 4.2], "rev-vdW-DF2": [4.3, 4.3, 4.2], "optB88-vdW": [4.3, 4.3, 4.2], "spread": [0.0, 0.0, 0.0]}}]}}, "run_times": ["annealing of the layer with the learned potential PET-MAD and D3(BJ), 2 runs (127 to 140 atoms): 355 to 423 s each on 16 vCPUs (AMD EPYC).", "search for the precursor's poses on the layer with the learned potential PET-MAD and D3(BJ), 2 runs (140 to 153 atoms): 695 to 883 s each on 16 vCPUs (AMD EPYC).", "search for the precursor's reaction in the layer with the learned potential PET-MAD and D3(BJ), 3 runs (140 to 153 atoms): 2,010 to 2,683 s each on 16 vCPUs (AMD EPYC).", "r²SCAN+rVV10 relaxation of a molecule in the DFT code, with the learned potential PET-MAD choosing the steps, 2 runs (5 to 13 atoms): 17 to 73 s each on 8 vCPUs (AMD EPYC, Intel Xeon).", "r²SCAN+rVV10 single point of a molecule in the DFT code, with a search for lower electronic states, 2 runs (5 to 13 atoms): 14 to 74 s each on 8 vCPUs (AMD EPYC, Intel Xeon).", "r²SCAN+rVV10 relaxation, with the learned potential PET-MAD choosing the steps, 11 runs (127 to 153 atoms): 79 to 1,007 s each on 16 vCPUs (AMD EPYC, Intel Xeon).", "anneals by molecular dynamics, and relaxations with a learned potential, and not DFT, 5 runs (140 to 153 atoms): 157 to 250 s each on one shared H100.", "r²SCAN+rVV10 single point, with a search for lower electronic states, 11 runs (127 to 153 atoms): 692 to 4,490 s each on 16 vCPUs (AMD EPYC, Intel Xeon).", "r²SCAN+rVV10 search for a saddle in the DFT code, with the learned potential PET-MAD choosing the steps, 3 runs (153 atoms): 766 to 874 s each on 16 vCPUs (AMD EPYC, Intel Xeon).", "rev-vdW-DF2 single point, with a search for lower electronic states, 11 runs (127 to 153 atoms): 433 to 1,503 s each on 16 vCPUs (AMD EPYC, Intel Xeon).", "optB88-vdW single point, with a search for lower electronic states, 11 runs (127 to 153 atoms): 454 to 2,169 s each on 16 vCPUs (AMD EPYC, Intel Xeon).", "rev-vdW-DF2 single point of a molecule in the DFT code, with a search for lower electronic states, 2 runs (5 to 13 atoms): 11 to 20 s each on 8 vCPUs (AMD EPYC).", "optB88-vdW single point of a molecule in the DFT code, with a search for lower electronic states, 2 runs (5 to 13 atoms): 11 to 20 s each on 8 vCPUs (AMD EPYC)."]}